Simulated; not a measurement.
{"material": "amorphous SiO₂/largely crystalline HfO₂ with an oxide layer of 50% Dy and 50% In, at 3.6×10¹⁴ cations/cm²", "family": "thinner and thicker dipole layers between amorphous silica and largely crystalline hafnia", "design": {"dopant": "Dy", "codopant": "In", "share": 50, "cations": 4}, "added_cations_1e14_per_cm2": {"Dy": 1.81, "In": 1.81}, "method": "Learned potentials made this structure. NEP89 quenched the two films, and PET-MAD relaxed them, and then, with every mass set to 25 u, melted the middle of the stack at 5000 K, held it at 3200 K for 4.5 ps, cooled it to 1400 K in 9 ps and then to 100 K, and relaxed it. r²SCAN in our DFT code at 500 eV (PAW, Γ point, dipole correction) then relaxed it for up to 12 steps, towards 0.12 eV/Å. Atoms tagged 0 stayed where the potentials put them, and those tagged 2 moved as one body. The undoped stacks' and crystalline oxides' values were calculated beforehand in our DFT code, with the same PAW files. A threshold shift is the vacuum step of a blank, which is the same stack with a layer of HfO₂, less this stack's. The learned potential is poor for open 4f shells, so it melted Y in place of Dy, and only the DFT relaxation tells the two apart. There Dy is trivalent, with its 4f electrons held in the core, so their levels are left out of the gap. The blank's layer has as many cations as this one. What HSE06 adds to the blank is taken from a blank with eight. No cell was tested for whether bonds still join the silica to the hafnia.", "check_against_measurements": "At this dose the method failed its check. With La, Al and Y, mean shifts from the blank were 0.165 V off, where predicting no shift gives 0.166, though the three came out in the measured order. From the stack with no layer, which wasn't the check's zero, they were 0.05 V off. The measured values were interpolated or scaled from other doses, and the other elements and quantities are unchecked at this one. Measured with Dy alone, in other stacks: about −0.25 V from a 1 nm cap, of which an unknown share reached the interface (Van Elshocht et al., Journal of Vacuum Science and Technology B 27, 209, 2009). No measured shift was compared for In.", "limits": "There is no silicon channel, gate metal or fixed charge, and the layer was put at the interface by hand. The potentials have no explicit long-range electrostatics. PET-MAD's energies favour large dipoles more than r²SCAN's do, so it probably exaggerates differences between layers. The slab's free faces can set its gap. The melt's height is fixed by an assumed volume for each oxide, which the added thickness mostly repeats.", "note": "This is one small glass. Its step scatters from glass to glass by 0.6 to 1.2 V, depending on the layer, so only the mean of many is a prediction. A state's shares are as our DFT code divides it among the atoms, and another division would give other shares.", "caution": "Some of these results are doubtful; see the notes after them.", "zero_of_the_shifts": "The blank only adds HfO₂ to HfO₂, which should shift nothing, yet its vacuum step lies 0.21 ± 0.05 V from that of the stack with no layer, for an unknown cause. So the zero of these shifts is unsure by about that much, and those from the blank were mostly more negative than the measured ones. This layer's mean shift is negative from the blank and positive from the stack with no layer, so the calculation doesn't show which way it moves a threshold.", "threshold_shift_of_all_cells_V": {"mean": -0.118, "standard_error": 0.064, "cells": 128, "mean_from_the_stack_with_no_layer": 0.095}, "r2SCAN": {"vacuum_step_hafnia_less_silica_eV": -1.817, "slab_gap_eV": 3.368, "highest_filled_state_shares": {"Si": 0.02, "O": 0.95, "Hf": 0.0, "Dy": 0.03, "In": 0.0}, "lowest_empty_state_shares": {"Si": 0.02, "O": 0.51, "Hf": 0.06, "Dy": 0.02, "In": 0.39}, "threshold_shift_V": -0.59, "largest_force_left_eV_per_angstrom": 0.096, "dopants": {"Dy": {"effective_coordination_number": 4.34, "oxygen_bond_angstrom": 2.21, "share_of_its_oxygens_on_Si": 0.62, "share_of_its_oxygens_on_Hf": 0.38}, "In": {"effective_coordination_number": 4.33, "oxygen_bond_angstrom": 2.117, "share_of_its_oxygens_on_Si": 0.44, "share_of_its_oxygens_on_Hf": 0.56}}, "Si_O_Si_bridges": 43, "oxygens_on_one_Si": 10, "O_O_bonds": 0}, "structure_from_the_learned_potentials": {"cell_angstrom": [10.5, 10.5, 28.0], "elements": "Si O O O O O Si O O O O O Si Si O Si O O O Si O O O Si O Si Si Si O O Si Si O Si Si Si O O O Si Si O Si O O Si O O O O O Si O Si O O O O Si O Si O Si O O O O O O O O O O O O O O O Hf Hf O O O O O Hf Hf Hf Hf O O O O O O O Hf O Hf Hf O Hf O Hf Hf O O O O O Hf O O O O O O Hf O O O Hf O O Hf Hf O Hf O O Hf O Hf Hf O Hf O O O O O O Hf Hf O O O Dy O O Dy In In O", "tags": "1101111100111111100001001000011101100010000010000010101010100010111001111112221212212121112122112122222122211121121221121211111222122122111222111111111111", "positions_angstrom": [[9.78, 1.12, 11.782], [0.6, 8.198, 11.64], [5.498, 1.942, 7.907], [6.161, 6.401, 10.807], [5.212, 8.432, 12.117], [3.891, 7.727, 9.973], [2.61, 6.88, 9.5], [2.022, 1.931, 15.113], [8.62, 5.064, 6.808], [3.021, 6.167, 8.114], [3.469, 3.489, 11.847], [7.579, 3.592, 14.101], [5.367, 7.814, 10.634], [7.493, 3.319, 12.399], [2.852, 7.533, 12.928], [8.96, 3.782, 15.09], [7.985, 4.746, 11.768], [2.45, 4.68, 5.905], [6.457, 4.384, 8.136], [3.416, 8.642, 6.369], [3.221, 0.674, 7.547], [8.282, 5.842, 9.348], [1.993, 8.897, 7.164], [6.089, 3.212, 7.085], [9.156, 5.338, 15.311], [8.752, 9.887, 7.43], [2.376, 6.126, 6.599], [6.188, 8.374, 7.92], [5.011, 3.895, 6.082], [4.121, 1.683, 10.052], [1.562, 6.99, 12.063], [4.492, 2.297, 11.572], [9.232, 0.253, 6.13], [7.765, 6.09, 10.867], [0.562, 1.663, 14.385], [0.744, 7.982, 7.691], [3.233, 3.182, 7.9], [9.786, 8.64, 7.602], [1.209, 7.656, 9.195], [7.53, 5.58, 7.924], [8.826, 3.444, 6.709], [0.48, 1.343, 7.748], [0.002, 1.269, 6.188], [3.533, 9.895, 5.338], [2.202, 6.082, 10.854], [3.462, 3.5, 6.301], [7.404, 2.807, 6.237], [4.726, 8.61, 7.302], [8.807, 0.345, 8.749], [3.287, 2.171, 5.394], [4.903, 6.295, 13.772], [3.953, 1.818, 8.449], [8.553, 2.106, 12.203], [2.821, 0.724, 5.941], [0.883, 5.863, 12.966], [9.991, 2.781, 5.781], [4.402, 1.141, 12.699], [9.069, 2.975, 8.251], [4.408, 7.81, 13.395], [6.768, 6.92, 7.501], [9.789, 1.638, 8.808], [0.836, 6.633, 6.761], [9.566, 8.476, 12.128], [7.237, 9.408, 7.256], [4.523, 8.844, 14.641], [10.289, 1.673, 10.337], [0.546, 1.27, 12.803], [3.229, 7.18, 5.688], [1.272, 0.677, 5.427], [8.545, 7.41, 11.437], [6.072, 2.902, 11.765], [6.205, 8.65, 9.522], [2.011, 5.406, 15.289], [8.971, 5.332, 18.863], [6.025, 6.835, 16.408], [9.763, 5.341, 22.613], [1.706, 5.347, 22.652], [7.274, 3.599, 20.844], [2.061, 2.015, 17.331], [0.558, 0.092, 22.232], [10.346, 0.524, 15.233], [9.8, 3.591, 20.655], [1.707, 8.841, 22.652], [0.454, 9.172, 18.246], [4.507, 5.353, 22.594], [9.581, 0.044, 18.586], [3.138, 8.846, 21.117], [9.694, 3.496, 18.444], [2.31, 5.323, 17.217], [3.335, 8.874, 19.007], [4.509, 1.852, 22.595], [9.027, 7.746, 16.646], [9.8, 7.093, 20.656], [4.548, 7.098, 20.635], [8.43, 1.907, 18.954], [8.39, 0.106, 16.973], [8.391, 5.349, 21.14], [5.703, 8.924, 18.02], [8.39, 1.849, 21.139], [0.558, 7.094, 22.234], [7.276, 7.101, 20.844], [5.798, 0.101, 22.227], [4.507, 8.85, 22.591], [2.058, 8.603, 17.21], [0.559, 3.593, 22.234], [2.019, 0.093, 20.834], [4.547, 3.596, 20.639], [0.954, 8.4, 15.573], [0.401, 1.593, 18.336], [3.437, 5.326, 18.99], [5.8, 3.6, 22.227], [4.581, 3.647, 14.518], [5.947, 5.352, 18.715], [6.947, 5.351, 22.657], [2.926, 0.076, 17.018], [2.022, 3.596, 20.837], [9.763, 8.849, 22.611], [7.101, 1.726, 17.205], [7.471, 9.328, 14.792], [1.709, 1.842, 22.652], [5.8, 1.727, 18.721], [5.8, 7.101, 22.224], [6.148, 3.469, 16.818], [3.456, 3.527, 17.081], [4.921, 7.008, 18.47], [6.047, 8.825, 15.946], [0.911, 3.865, 17.539], [3.139, 1.846, 21.12], [6.95, 1.852, 22.662], [7.272, 0.102, 20.845], [4.911, 3.677, 18.544], [6.947, 8.852, 22.658], [3.138, 5.348, 21.119], [4.491, 0.065, 18.455], [2.019, 7.096, 20.832], [8.39, 8.852, 21.138], [8.537, 8.83, 19.109], [5.596, 0.519, 16.374], [3.252, 1.794, 18.973], [4.546, 0.099, 20.638], [9.767, 1.843, 22.608], [9.798, 0.089, 20.653], [9.647, 7.243, 18.431], [9.341, 9.292, 15.43], [0.997, 6.726, 17.837], [9.595, 8.176, 13.718], [8.728, 3.057, 16.577], [3.134, 4.868, 13.389], [3.468, 7.102, 17.037], [9.278, 10.055, 11.801], [4.235, 1.537, 14.718], [0.24, 6.542, 14.832], [5.869, 5.044, 15.345], [10.246, 3.075, 14.435]]}, "structure_after_r2SCAN": {"cell_angstrom": [10.5, 10.5, 28.0], "elements": "Si O O O O O Si O O O O O Si Si O Si O O O Si O O O Si O Si Si Si O O Si Si O Si Si Si O O O Si Si O Si O O Si O O O O O Si O Si O O O O Si O Si O Si O O O O O O O O O O O O O O O Hf Hf O O O O O Hf Hf Hf Hf O O O O O O O Hf O Hf Hf O Hf O Hf Hf O O O O O Hf O O O O O O Hf O O O Hf O O Hf Hf O Hf O O Hf O Hf Hf O Hf O O O O O O Hf Hf O O O Dy O O Dy In In O", "tags": "1101111100111111100001001000011101100010000010000010101010100010111001111112221212212121112122112122222122211121121221121211111222122122111222111111111111", "positions_angstrom": [[9.49, 1.081, 11.71], [0.347, 8.246, 11.576], [5.498, 1.942, 7.907], [5.999, 6.342, 10.73], [5.048, 8.351, 12.124], [3.796, 7.75, 9.964], [2.559, 6.859, 9.496], [1.546, 1.793, 15.106], [8.62, 5.064, 6.808], [3.021, 6.167, 8.114], [3.158, 3.438, 11.79], [7.174, 3.444, 14.028], [5.268, 7.794, 10.619], [7.2, 3.271, 12.342], [2.575, 7.561, 12.889], [8.469, 3.667, 15.064], [7.761, 4.699, 11.772], [2.45, 4.68, 5.905], [6.457, 4.384, 8.136], [3.416, 8.642, 6.369], [3.221, 0.674, 7.547], [8.238, 5.787, 9.368], [1.993, 8.897, 7.164], [6.089, 3.212, 7.085], [8.692, 5.231, 15.247], [8.752, 9.887, 7.43], [2.376, 6.126, 6.599], [6.188, 8.374, 7.92], [5.011, 3.895, 6.082], [4.005, 1.644, 10.043], [1.315, 7.035, 11.975], [4.23, 2.277, 11.566], [9.232, 0.253, 6.13], [7.597, 6.022, 10.836], [0.082, 1.539, 14.422], [0.744, 7.982, 7.691], [3.233, 3.182, 7.9], [9.786, 8.64, 7.602], [1.174, 7.65, 9.194], [7.53, 5.58, 7.924], [8.826, 3.444, 6.709], [0.48, 1.343, 7.748], [0.002, 1.269, 6.188], [3.533, 9.895, 5.338], [2.085, 6.092, 10.851], [3.462, 3.5, 6.301], [7.404, 2.807, 6.237], [4.726, 8.61, 7.302], [8.807, 0.345, 8.749], [3.287, 2.171, 5.394], [4.566, 6.22, 13.706], [3.953, 1.818, 8.449], [8.252, 2.065, 12.071], [2.821, 0.724, 5.941], [0.561, 5.888, 12.798], [9.991, 2.781, 5.781], [4.116, 1.154, 12.725], [9.069, 2.975, 8.251], [4.15, 7.763, 13.357], [6.768, 6.92, 7.501], [9.789, 1.638, 8.808], [0.836, 6.633, 6.761], [9.293, 8.482, 12.032], [7.237, 9.408, 7.256], [4.22, 8.732, 14.644], [10.195, 1.672, 10.367], [0.142, 1.125, 12.863], [3.229, 7.18, 5.688], [1.272, 0.677, 5.427], [8.322, 7.37, 11.374], [5.779, 2.913, 11.705], [6.148, 8.629, 9.533], [1.487, 5.235, 15.172], [8.319, 5.18, 18.788], [5.462, 6.792, 16.472], [9.055, 5.186, 22.553], [0.998, 5.192, 22.592], [6.566, 3.443, 20.784], [1.402, 1.846, 17.296], [-0.15, -0.064, 22.173], [9.862, 0.44, 15.339], [9.092, 3.435, 20.596], [0.999, 8.685, 22.592], [-0.231, 9.046, 18.115], [3.8, 5.198, 22.534], [8.906, -0.106, 18.528], [2.43, 8.69, 21.058], [9.066, 3.346, 18.4], [1.663, 5.161, 17.119], [2.674, 8.695, 18.956], [3.801, 1.697, 22.536], [8.329, 7.668, 16.582], [9.092, 6.937, 20.596], [3.841, 6.942, 20.576], [7.758, 1.765, 18.894], [7.703, -0.056, 16.907], [7.683, 5.193, 21.08], [5.071, 8.831, 18.045], [7.682, 1.693, 21.08], [-0.15, 6.938, 22.175], [6.568, 6.945, 20.785], [5.091, -0.054, 22.168], [3.8, 8.695, 22.532], [1.436, 8.443, 17.183], [-0.148, 3.437, 22.175], [1.312, -0.062, 20.774], [3.84, 3.441, 20.579], [0.386, 8.217, 15.529], [-0.265, 1.453, 18.323], [2.741, 5.162, 18.921], [5.092, 3.444, 22.167], [4.074, 3.67, 14.492], [5.252, 5.218, 18.67], [6.24, 5.195, 22.597], [2.29, -0.088, 17.008], [1.314, 3.441, 20.777], [9.055, 8.694, 22.552], [6.468, 1.623, 17.177], [7.024, 9.215, 14.657], [1.002, 1.687, 22.592], [5.127, 1.593, 18.668], [5.092, 6.945, 22.164], [5.517, 3.346, 16.773], [2.814, 3.352, 17.02], [4.264, 6.903, 18.401], [5.698, 8.795, 15.981], [0.268, 3.71, 17.474], [2.432, 1.69, 21.06], [6.243, 1.697, 22.602], [6.564, -0.053, 20.786], [4.226, 3.54, 18.501], [6.24, 8.696, 22.598], [2.43, 5.192, 21.06], [3.841, -0.08, 18.418], [1.312, 6.94, 20.773], [7.682, 8.696, 21.078], [7.875, 8.676, 19.051], [5.024, 0.4, 16.318], [2.571, 1.655, 18.934], [3.839, -0.057, 20.579], [9.06, 1.687, 22.548], [9.09, -0.066, 20.593], [8.976, 7.088, 18.336], [8.854, 9.17, 15.372], [0.345, 6.576, 17.771], [9.232, 8.176, 13.617], [8.123, 2.956, 16.529], [2.752, 4.879, 13.256], [2.831, 6.934, 16.963], [8.961, 10.032, 11.655], [3.762, 1.572, 14.722], [-0.231, 6.4, 14.642], [5.329, 5.026, 15.4], [9.778, 2.95, 14.467]]}, "notes_on_the_results": {"known_limit": "Where our DFT code holds a lanthanide's 4f shell in the core, it uses pslibrary's PAW files with an added f projector. That projector was set by agreement with VASP, so a repeat in VASP isn't wholly independent. "}, "run_times": ["melt and quench of 2 cells with the learned potential PET-MAD, 64 runs (154 atoms): 1,740 to 5,097 s each on 4 vCPUs (AMD EPYC, Intel Xeon).", "r²SCAN relaxation in our DFT code, 128 runs (154 atoms): 79 to 1,364 s each on 16 vCPUs (AMD EPYC, Intel Xeon).", "HSE06 single point in our DFT code, 4 runs (154 atoms): 399 to 471 s each on 16 vCPUs (AMD EPYC)."]}